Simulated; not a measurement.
{"formula": "CsCrF6", "space_group": "R-3m", "property": "band gap", "method": {"name": "HSE06, without phonons or spin–orbit coupling", "program": "dft", "known_error": "In our tests on 44 magnetic insulators of 3d metals, HSE06 missed the measured gap, mostly an edge of absorption, by 0.7 eV on average, and was usually too wide."}, "notes": ["The least direct gap is taken within one spin.", "Excitations within a partly filled d shell can absorb light far below this gap.", "Coordinates of k are in the reciprocal axes of the conventional cell.", "The remaining notes are on the crystal's structure and ground state.", "r²SCAN+U can choose the wrong magnetic order, or give one to a crystal that really has none."], "caution": "The crystal's structure or ground state is in some doubt; see the notes after the results.", "values": {"band_gap_eV": 2.86, "gap_type": "indirect, but nearly direct", "valence_top_at": "zone-boundary point k = (0.5, 0, 0.5)", "conduction_bottom_at": "Γ", "least_direct_gap_eV": 2.87, "least_direct_gap_at": "zone-boundary point k = (0.5, 0, 0.5)", "sizes_of_the_largest_moments_within_atomic_spheres_μB": {"Cr": 0.85}}, "structure": {"cell": {"a": 7.866, "c": 7.85}, "sites": [["Cs", "3a", 0, 0, 0], ["Cr", "3b", 0, 0, 0.5], ["F", "18h", 0.1063, 0.8937, 0.6296]], "relaxed_in": "r²SCAN+U (U = 1 eV on Cr)", "starting_structure": "a calculated one, made by putting other elements into a structure from the Materials Project or the Crystallography Open Database and relaxing it with the learned potential PET-OMat"}, "ground_state": {"method": "r²SCAN+U", "program": "dft", "energy_above_hull_meV_per_atom": 0, "band_gap_eV": 0.88, "magnetic_order": "ferromagnetic", "kind_of_order_is_decided_in_this_method": false}, "notes_on_the_results": {"notes": ["Both edges belong to the majority spin.", "The remaining notes are on the crystal's structure and ground state.", "The magnetic order is undecided, since the lowest states are too close to rank with confidence."]}, "run_times": {"this_property": ["HSE06 single point with band energies (8 atoms, 54 k-points, bands at 2 k-points, spin-polarised): 12 s on 16 vCPUs (AMD EPYC)."]}}